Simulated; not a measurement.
{"material": "amorphous SiO₂/largely crystalline HfO₂ with an oxide layer of Ti", "family": "dipole layers between amorphous silica and largely crystalline hafnia", "design": {"dopant": "Ti", "codopant": null, "share": 50}, "added_cations_1e14_per_cm2": {"Ti": 7.26}, "method": "Learned potentials made this structure. NEP89 quenched the two films, and PET-MAD relaxed them, and then, with every mass set to 25 u, melted the middle of the stack at 5000 K, held it at 3200 K for 4.5 ps, cooled it to 1400 K in 9 ps and then to 100 K, and relaxed it. r²SCAN at 500 eV (PAW, Γ point, dipole correction) then relaxed it for up to 12 steps, towards 0.12 eV/Å. Atoms tagged 0 stayed where the potentials put them, and those tagged 2 moved as one body. The undoped stacks' and crystalline oxides' values were calculated beforehand in the DFT code, with the same PAW files. A threshold shift is the vacuum step of a blank, which is the same stack with a layer of HfO₂, less this stack's.", "check_against_measurements": "This method missed its check: for six elements, differences between mean shifts were 0.32 V off, where 0.25 was allowed and predicting no change gives 0.44. That supports a large change's direction, and not its size. The other quantities are unchecked. Measured with Ti alone, in other stacks: about +0.25 V for 1 nm of its oxide (Maeng et al., Applied Physics Letters 96, 082905, 2010).", "limits": "There is no silicon channel, gate metal or fixed charge, and the layer was put at the interface by hand. The potentials have no explicit long-range electrostatics. PET-MAD's energies favour large dipoles more than r²SCAN's do, so it probably exaggerates differences between layers. The slab's free faces can set its gap. The melt's height is fixed by an assumed volume for each oxide, which the added thickness mostly repeats.", "note": "This is one small glass. Its step scatters from glass to glass by 0.6 to 1.2 V, depending on the layer, so only the mean of many is a prediction. A state's shares are as the DFT code divides it among the atoms, and another division would give other shares.", "zero_of_the_shifts": "The blank only adds HfO₂ to HfO₂, which should shift nothing, yet its vacuum step lies 0.26 ± 0.05 V from that of the stack with no layer, for an unknown cause. So the zero of these shifts is unsure by about that much, and those from the blank were mostly more negative than the measured ones. This layer's mean shift is negative from the blank and positive from the stack with no layer, so the calculation doesn't show which way it moves a threshold.", "threshold_shift_of_all_cells_V": {"mean": -0.029, "standard_error": 0.062, "cells": 127, "mean_from_the_stack_with_no_layer": 0.234}, "r2SCAN": {"vacuum_step_hafnia_less_silica_eV": -1.197, "slab_gap_eV": 3.101, "highest_filled_state_shares": {"O": 0.95, "Si": 0.0, "Hf": 0.05, "Ti": 0.0}, "lowest_empty_state_shares": {"O": 0.23, "Si": 0.01, "Hf": 0.02, "Ti": 0.74}, "threshold_shift_V": -0.443, "largest_force_left_eV_per_angstrom": 0.112, "dopants": {"Ti": {"effective_coordination_number": 4.27, "oxygen_bond_angstrom": 1.857, "share_of_its_oxygens_on_Si": 0.29, "share_of_its_oxygens_on_Hf": 0.57}}, "Si_O_Si_bridges": 43, "oxygens_on_one_Si": 10, "O_O_bonds": 0}, "HSE06_on_that_structure": {"vacuum_step_hafnia_less_silica_eV": -1.286, "slab_gap_eV": 4.344}, "structure_from_the_learned_potentials": {"cell_angstrom": [10.5, 10.5, 29.0], "elements": "O O Si O Si O Si O O O O Si O Si O O Si O O O O O O Si O O O O Si O O O Si Si Si O O Si O O Si O Si O O Si Si O O Si O Si Si O Si Si O O O O O O O O O O O Si O O Si Si O O Hf Hf O O O Hf Hf O O O O Hf Hf O Hf O Hf Hf O O O O O O O Hf Hf O O O O O O O O O Hf Hf O O O Hf Hf O O Hf O Hf O O O O Hf O Hf Hf O Hf Hf O O O O O Hf O Hf O O O O Ti O O O O O O Ti O Ti O O O Ti O Ti O Ti O Ti O O Ti", "tags": "000011001110110101010000001100001000010110110011101011110100011001001010111221221112122122212111212211112111122112121222212221112221122212121221111111111111111111111111", "positions_angstrom": [[2.664, 7.051, 7.54], [5.564, 3.476, 8.012], [6.219, 0.589, 7.042], [2.446, 10.055, 8.952], [5.624, 4.852, 13.656], [6.175, 0.741, 10.532], [6.163, 3.412, 6.511], [1.375, 8.033, 5.508], [6.303, 10.476, 13.117], [6.97, 8.714, 11.232], [8.322, 6.95, 12.808], [8.824, 4.387, 7.329], [2.76, 3.206, 12.147], [8.127, 6.544, 14.36], [7.292, 1.156, 8.154], [3.03, 0.514, 12.94], [5.41, 6.345, 6.018], [3.681, 7.015, 9.959], [6.736, 7.254, 5.708], [0.376, 10.299, 10.259], [0.376, 8.959, 7.759], [8.032, 5.595, 8.009], [9.531, 3.603, 8.57], [0.558, 3.048, 8.592], [3.46, 4.846, 8.59], [6.916, 9.828, 6.307], [4.411, 5.898, 14.006], [4.362, 1.047, 17.827], [0.179, 8.973, 6.161], [4.008, 6.889, 5.324], [3.392, 2.081, 8.612], [5.607, 4.732, 5.694], [1.478, 3.972, 11.491], [7.649, 8.38, 6.499], [3.836, 6.4, 8.467], [9.908, 4.815, 6.189], [5.872, 1.86, 6.045], [9.826, 0.216, 11.419], [5.21, 6.528, 7.616], [1.207, 7.839, 9.92], [6.256, 4.386, 10.619], [7.77, 8.082, 8.11], [2.276, 7.034, 10.825], [8.751, 7.167, 10.258], [9.162, 8.438, 5.862], [3.307, 0.58, 7.99], [7.702, 6.725, 9.091], [8.709, 1.027, 10.54], [9.336, 9.259, 11.99], [0.934, 4.253, 6.083], [0.377, 3.882, 12.682], [4.21, 3.451, 8.876], [7.383, 1.567, 9.784], [9.68, 8.089, 17.733], [1.052, 9.28, 9.203], [6.065, 10.001, 11.56], [0.987, 2.714, 5.462], [4.789, 3.694, 10.372], [1.383, 4.032, 7.613], [1.86, 5.415, 5.45], [4.829, 0.07, 7.738], [1.073, 3.157, 10.122], [7.267, 3.164, 10.164], [2.594, 0.757, 6.534], [7.766, 3.491, 6.53], [6.896, 5.468, 14.528], [0.278, 0.039, 5.654], [2.464, 6.873, 5.92], [4.488, 1.086, 15.106], [0.528, 1.597, 7.843], [8.388, 8.013, 11.602], [1.073, 1.298, 6.313], [2.393, 6.992, 16.139], [10.326, 1.082, 12.702], [8.78, 5.218, 19.478], [2.397, 8.705, 23.256], [0.927, 8.708, 21.862], [1.981, 1.766, 17.654], [8.898, 8.716, 21.655], [2.399, 1.703, 23.255], [8.692, 8.517, 19.559], [10.058, 10.157, 19.811], [9.806, 10.286, 16.493], [1.251, 10.456, 23.676], [7.257, 8.705, 18.007], [2.398, 5.201, 23.253], [10.315, 3.454, 22.14], [2.264, 3.373, 19.754], [7.652, 5.206, 23.24], [3.696, 6.954, 23.625], [5.061, 6.955, 22.15], [3.375, 1.655, 19.572], [3.695, 10.454, 23.631], [7.388, 6.747, 19.427], [2.267, 6.932, 19.5], [1.763, 8.87, 17.971], [8.898, 1.705, 21.658], [4.789, 0.022, 20.069], [0.93, 5.204, 21.857], [5.059, 10.455, 22.152], [3.441, 5.151, 19.521], [4.718, 7.093, 20.036], [7.774, 4.452, 17.396], [4.322, 8.82, 14.428], [3.644, 8.709, 21.67], [5.357, 7.034, 16.515], [9.946, 6.933, 20.059], [4.799, 3.323, 19.879], [8.02, 7.978, 15.139], [6.173, 8.706, 21.856], [5.062, 3.454, 22.149], [0.794, 3.503, 18.268], [10.074, 3.602, 19.995], [6.176, 1.703, 21.863], [10.158, 5.287, 17.927], [10.317, 6.955, 22.138], [3.222, 8.782, 19.559], [8.948, 6.958, 23.608], [6.505, 10.453, 23.674], [7.65, 8.706, 23.241], [8.901, 5.207, 21.655], [0.115, 2.546, 14.073], [1.251, 3.455, 23.676], [8.947, 10.458, 23.618], [3.647, 1.702, 21.669], [2.167, 0.079, 19.742], [0.62, 0.055, 18.142], [2.185, 5.027, 17.91], [7.653, 1.704, 23.246], [10.313, 10.458, 22.143], [3.696, 3.451, 23.625], [6.051, 10.404, 18.384], [8.468, 1.78, 19.586], [6.176, 5.206, 21.855], [6.506, 3.459, 23.671], [1.254, 6.952, 23.671], [7.546, 10.425, 19.789], [8.946, 3.457, 23.611], [1.157, 6.871, 17.764], [3.647, 5.201, 21.669], [6.114, 3.583, 18.204], [0.929, 1.706, 21.86], [6.507, 6.957, 23.669], [6.963, 1.735, 18.117], [7.499, 3.588, 19.807], [9.092, 4.268, 16.021], [8.809, 3.083, 14.662], [6.533, 5.849, 9.895], [6.265, 4.801, 12.168], [2.401, 7.885, 12.211], [0.232, 3.446, 16.172], [5.131, 5.391, 18.378], [5.78, 7.16, 18.414], [9.379, 5.805, 15.078], [3.52, 2.035, 16.44], [9.963, 1.813, 18.283], [4.7, 8.772, 18.201], [4.568, 9.394, 11.444], [3.527, 2.275, 13.482], [4.512, 3.391, 16.831], [4.029, 7.076, 15.378], [1.786, 5.521, 11.121], [5.62, 10.233, 14.792], [6.731, 10.206, 16.181], [8.512, 9.042, 16.521], [2.267, 2.44, 14.805], [5.0, 3.363, 13.881], [3.415, 9.29, 12.774]]}, "structure_after_r2SCAN": {"cell_angstrom": [10.5, 10.5, 29.0], "elements": "O O Si O Si O Si O O O O Si O Si O O Si O O O O O O Si O O O O Si O O O Si Si Si O O Si O O Si O Si O O Si Si O O Si O Si Si O Si Si O O O O O O O O O O O Si O O Si Si O O Hf Hf O O O Hf Hf O O O O Hf Hf O Hf O Hf Hf O O O O O O O Hf Hf O O O O O O O O O Hf Hf O O O Hf Hf O O Hf O Hf O O O O Hf O Hf Hf O Hf Hf O O O O O Hf O Hf O O O O Ti O O O O O O Ti O Ti O O O Ti O Ti O Ti O Ti O O Ti", "tags": "000011001110110101010000001100001000010110110011101011110100011001001010111221221112122122212111212211112111122112121222212221112221122212121221111111111111111111111111", "positions_angstrom": [[2.664, 7.051, 7.54], [5.564, 3.476, 8.012], [6.219, 0.589, 7.042], [2.446, 10.055, 8.952], [5.564, 4.752, 13.542], [6.108, 0.713, 10.458], [6.163, 3.412, 6.511], [1.375, 8.033, 5.508], [6.273, 10.383, 12.986], [7.018, 8.694, 11.07], [8.242, 6.83, 12.667], [8.824, 4.387, 7.329], [2.726, 3.289, 12.068], [7.999, 6.47, 14.217], [7.292, 1.156, 8.154], [3.007, 0.51, 12.635], [5.41, 6.345, 6.018], [3.656, 6.993, 9.962], [6.736, 7.254, 5.708], [0.355, 10.285, 10.241], [0.376, 8.959, 7.759], [8.032, 5.595, 8.009], [9.531, 3.603, 8.57], [0.558, 3.048, 8.592], [3.46, 4.846, 8.59], [6.916, 9.828, 6.307], [4.33, 5.8, 13.777], [4.075, 0.842, 17.573], [0.179, 8.973, 6.161], [4.008, 6.889, 5.324], [3.392, 2.081, 8.612], [5.607, 4.732, 5.694], [1.405, 3.987, 11.443], [7.649, 8.38, 6.499], [3.836, 6.4, 8.467], [9.908, 4.815, 6.189], [5.872, 1.86, 6.045], [9.782, 0.137, 11.392], [5.21, 6.528, 7.616], [1.188, 7.839, 9.876], [6.28, 4.356, 10.569], [7.77, 8.082, 8.11], [2.226, 7.01, 10.775], [8.814, 7.113, 10.196], [9.162, 8.438, 5.862], [3.307, 0.58, 7.99], [7.706, 6.721, 9.075], [8.641, 0.927, 10.541], [9.35, 9.165, 11.975], [0.934, 4.253, 6.083], [0.283, 3.88, 12.6], [4.21, 3.451, 8.876], [7.356, 1.532, 9.772], [9.388, 7.896, 17.475], [1.049, 9.287, 9.187], [6.046, 9.926, 11.428], [0.987, 2.714, 5.462], [4.805, 3.674, 10.361], [1.383, 4.032, 7.613], [1.86, 5.415, 5.45], [4.829, 0.07, 7.738], [1.055, 3.11, 10.112], [7.283, 3.127, 10.134], [2.594, 0.757, 6.534], [7.766, 3.491, 6.53], [6.808, 5.367, 14.456], [0.278, 0.039, 5.654], [2.464, 6.873, 5.92], [4.33, 0.992, 14.886], [0.528, 1.597, 7.843], [8.395, 7.949, 11.522], [1.073, 1.298, 6.313], [2.209, 6.853, 15.858], [10.271, 1.01, 12.661], [8.484, 5.049, 19.218], [2.059, 8.524, 22.989], [0.588, 8.527, 21.595], [1.71, 1.605, 17.423], [8.559, 8.535, 21.388], [2.061, 1.522, 22.988], [8.405, 8.341, 19.3], [9.758, 9.987, 19.55], [9.605, 10.122, 16.248], [0.913, 10.275, 23.409], [6.978, 8.538, 17.766], [2.06, 5.02, 22.986], [9.976, 3.273, 21.873], [1.972, 3.21, 19.508], [7.313, 5.025, 22.973], [3.358, 6.772, 23.359], [4.723, 6.774, 21.883], [3.085, 1.483, 19.314], [3.356, 10.273, 23.364], [7.088, 6.569, 19.169], [1.968, 6.756, 19.197], [1.474, 8.699, 17.699], [8.56, 1.524, 21.391], [4.478, -0.16, 19.807], [0.591, 5.022, 21.59], [4.72, 10.274, 21.886], [3.147, 4.984, 19.246], [4.401, 6.922, 19.764], [7.521, 4.312, 17.189], [4.21, 8.767, 14.251], [3.305, 8.528, 21.403], [5.153, 6.877, 16.254], [9.627, 6.751, 19.803], [4.5, 3.148, 19.615], [7.74, 7.926, 14.893], [5.835, 8.525, 21.59], [4.724, 3.273, 21.882], [0.521, 3.338, 18.037], [9.758, 3.421, 19.729], [5.837, 1.522, 21.596], [9.895, 5.118, 17.681], [9.978, 6.774, 21.872], [2.928, 8.606, 19.285], [8.61, 6.777, 23.341], [6.167, 10.272, 23.408], [7.312, 8.525, 22.974], [8.563, 5.026, 21.388], [-0.026, 2.526, 13.956], [0.913, 3.274, 23.41], [8.608, 10.277, 23.351], [3.309, 1.521, 21.402], [1.873, -0.092, 19.482], [0.366, -0.09, 17.922], [1.919, 4.853, 17.624], [7.314, 1.523, 22.979], [9.975, 10.277, 21.876], [3.357, 3.27, 23.358], [5.78, 10.235, 18.152], [8.177, 1.619, 19.325], [5.837, 5.025, 21.588], [6.168, 3.278, 23.404], [0.915, 6.771, 23.404], [7.254, 10.261, 19.547], [8.608, 3.276, 23.344], [0.908, 6.702, 17.44], [3.309, 5.02, 21.402], [5.846, 3.429, 17.983], [0.591, 1.525, 21.594], [6.169, 6.776, 23.402], [6.662, 1.582, 17.887], [7.193, 3.427, 19.576], [8.868, 4.215, 15.834], [8.621, 3.082, 14.443], [6.538, 5.84, 9.88], [6.307, 4.727, 12.119], [2.333, 7.84, 12.174], [0.02, 3.321, 15.955], [4.847, 5.227, 18.121], [5.5, 6.992, 18.158], [9.264, 5.812, 14.995], [3.265, 1.869, 16.219], [9.682, 1.646, 18.023], [4.421, 8.601, 17.932], [4.578, 9.253, 11.308], [3.45, 2.223, 13.3], [4.232, 3.227, 16.625], [3.845, 6.982, 15.106], [1.678, 5.524, 11.038], [5.501, 10.168, 14.614], [6.566, 10.133, 16.019], [8.281, 8.926, 16.305], [2.11, 2.316, 14.578], [4.954, 3.262, 13.762], [3.368, 9.266, 12.594]]}, "run_times": ["melt and quench of 2 cells with the learned potential PET-MAD, 64 runs (168 atoms): 2,288 to 5,323 s each on 4 vCPUs (AMD EPYC, Intel Xeon).", "r²SCAN relaxation, 128 runs (168 atoms): 71 to 881 s each on 16 vCPUs (AMD EPYC, Intel Xeon).", "HSE06 single point, 4 runs (168 atoms): 429 to 846 s each on 16 vCPUs (AMD EPYC, Intel Xeon)."]}